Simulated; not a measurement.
{"formula": "Hf2MoSb", "space_group": "P4/mmm", "property": "relaxed structure and formation energy", "method": {"name": "r²SCAN", "program": "dft", "known_error": "On compounds other than oxides and halides in our tests, it missed measured formation enthalpies by 0.06 eV per atom and volumes by 1.6% on average. Its competing phases and elements may have used any of our builds. Put on one zero, their energies agreed within 0.13 meV per atom in nine of ten, but about one magnetic run in fifty ended in another state."}, "notes": ["A learned potential took the relaxation's first steps, and DFT finished it. No distortion of lower symmetry was looked for, except any that an order of spins or orbitals brings, so the crystal may be unstable against one.", "The values with spin–orbit coupling rest on a further run, with no atom moved and the spins started along c. All the others leave it out.", "The hull is built from a list of measured and predicted phases of these elements, in the same method. Most of those were relaxed by a learned potential and then loosely by DFT, which in a few left the potential's cell as it was.", "In our tests the cohesive energies of 22 transition metals missed by 0.4 eV per atom on average, and a compound carries its elements' errors in proportion.", "The states at the Fermi level are averaged over about 0.1 eV.", "The formation energy is relative to hcp Hf, bcc Mo and rhombohedral Sb.", "Our list of phases has no other structure of this formula, so none was compared."], "caution": "Some of these results are doubtful; see the notes after them.", "structure": {"cell": {"a": 3.598, "c": 6.122}, "sites": [["Hf", "2g", 0, 0, 0.2399], ["Mo", "1c", 0.5, 0.5, 0], ["Sb", "1d", 0.5, 0.5, 0.5]], "relaxed_in": "r²SCAN", "before_relaxation": {"source": "a calculated one from the Alexandria database", "space_group": "P4/mmm", "cell": {"a": 3.599, "c": 6.17}, "sites": [["Hf", "2g", 0, 0, 0.239], ["Mo", "1c", 0.5, 0.5, 0], ["Sb", "1d", 0.5, 0.5, 0.5]]}}, "values": {"formation_energy_eV_per_atom": -0.338, "energy_above_hull_meV_per_atom": 80, "cohesive_energy_eV_per_atom": 5.56, "band_gap_eV": 0.0, "states_at_fermi_level_per_eV_per_atom": 0.55, "unenhanced_sommerfeld_coefficient_mJ_per_K2_per_mol_of_atoms": 1.29, "density_g_per_cm3": 12.04, "volume_Å3_per_atom": 19.82, "magnetic_order": "ferromagnetic", "kind_of_order_is_decided_in_this_method": false, "net_moment_μB_per_formula_unit": 0.26, "formation_energy_with_spin_orbit_eV_per_atom": -0.341, "band_gap_with_spin_orbit_eV": 0.0, "states_at_fermi_level_with_spin_orbit_per_eV_per_atom": 0.57, "dimensions_of_bonding": 3, "is_polar": false, "nearest_neighbours_Å": {"Hf–Hf": 2.94, "Hf–Mo": 2.94, "Hf–Sb": 3.0}, "neighbours": {"Hf": "6 Hf (1 at 2.94, 1 at 3.18 and 4 at 3.60 Å), 4 Mo at 2.94 Å and 4 Sb at 3.00 Å", "Mo": "8 Hf at 2.94 Å and 2 Sb at 3.06 Å", "Sb": "8 Hf at 3.00 Å and 2 Mo at 3.06 Å"}, "shortest_distances_of_other_pairs_Å": {"Mo–Mo": 3.6, "Sb–Sb": 3.6}, "lowest_mixture_of_other_formulas": [{"formula": "Hf5Sb3", "space_group": "I4/mcm", "share_of_atoms": 0.5, "formation_energy_eV_per_atom": -0.557, "structure_is_by_analogy": true}, {"formula": "HfMo2", "space_group": "Fd-3m", "share_of_atoms": 0.375, "formation_energy_eV_per_atom": -0.166, "structure_is_from": "the Materials Project"}, {"formula": "HfSb", "space_group": "Cmcm", "share_of_atoms": 0.125, "formation_energy_eV_per_atom": -0.624, "structure_is_from": "the Materials Project"}], "energy_above_that_mixture_meV_per_atom": 80}, "notes_on_the_results": {"notes": ["The magnetic order is undecided, since the lowest states are too close to rank with confidence. DFT often gives a metal weak moments that the real one lacks, so this one's may not be real."]}, "run_times": {"relaxation_and_ground_state": ["The learned potential PET-MAD, first guess at the structure, which DFT may not use (4 atoms): 12 s on 4 vCPUs (AMD EPYC).", "r²SCAN single point, 11 runs: from 7 s (4 atoms, 128 k-points, spin-polarised) to 68 s (8 atoms, 250 k-points, spin-polarised, light settings) on 4 vCPUs (Intel Xeon), summing to 4.0 min.", "r²SCAN relaxation (4 atoms, 486 k-points, spin-polarised, 5 steps): 27 s on 4 vCPUs (Intel Xeon).", "r²SCAN relaxation, 2 runs (4 atoms, 2,700 k-points, 5 steps): 13 s and 15 s (spin-polarised) on 16 vCPUs (Intel Xeon).", "r²SCAN single point with band energies (4 atoms, 2,700 k-points, bands at 260 k-points, spin-polarised): 24 s on 16 vCPUs (Intel Xeon).", "r²SCAN single point with density of states (4 atoms, 1,728 k-points, spin-polarised): 49 s on 4 vCPUs (Intel Xeon).", "r²SCAN+SOC single point with density of states (4 atoms, 1,728 k-points): 36 s on 16 vCPUs (Intel Xeon).", "Together these used 45 vCPU-minutes."]}}